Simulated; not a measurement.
{"formula": "MgAl3SiO6(BO3)", "space_group": "Pnma", "property": "band gap under pressure", "method": {"name": "r²SCAN, from cells of slightly less and more volume with the shape and atoms relaxed, at 0 K", "program": "dft", "known_error": "In our tests of r²SCAN on nine mostly stiff crystals without moments, the gap's dE/d ln V was on average 1.0 eV from the measured one and its dE/dP 7 meV per GPa, though a soft crystal's error per GPa can be many times that."}, "notes": ["The remaining notes are on the crystal's structure and ground state.", "The gap in r²SCAN is typically 20 to 30% too narrow, by our tests."], "structure": {"cell": {"a": 10.966, "b": 5.762, "c": 10.337}, "sites": [["Mg", "4c", 0.2186, 0.25, 0.0923], ["Al", "4a", 0, 0, 0], ["Al", "4b", 0, 0, 0.5], ["Al", "4c", 0.4476, 0.25, 0.2262], ["Si", "4c", 0.2632, 0.25, 0.4338], ["B", "4c", 0.4992, 0.25, 0.7511], ["O", "4c", 0.0031, 0.25, 0.8789], ["O", "4c", 0.0224, 0.25, 0.1187], ["O", "4c", 0.1197, 0.25, 0.4746], ["O", "4c", 0.2877, 0.25, 0.2752], ["O", "4c", 0.3995, 0.25, 0.047], ["O", "8d", 0.0015, 0.5452, 0.3193], ["O", "8d", 0.1709, 0.5222, 0.9925]], "relaxed_in": "r²SCAN", "starting_structure": "a calculated one from the Materials Project"}, "values": {"gap_slope_with_pressure_meV_per_GPa": 27.6, "gap_slope_with_log_volume_eV": -4.15, "least_direct_gap_slope_with_log_volume_eV": -4.15, "hydrostatic_bulk_modulus_GPa": 151}, "ground_state": {"method": "r²SCAN", "program": "dft", "energy_above_hull_meV_per_atom": 0, "band_gap_eV": 5.58, "magnetic_order": "none"}, "notes_on_the_results": {"notes": ["With 2% less and more volume (steps of 0.02 in ln V), and the shape and atoms relaxed, the pressure changes by +3.12 and −2.91 GPa, which is a bulk modulus of 151 GPa. Each 1% of volume changes a by 0.47%, b by 0.32% and c by 0.21%.", "The r²SCAN gap changes by +80 meV when squeezed and by −86 meV when stretched, so dE/d ln V is −4.15 eV and dE/dP is 27.6 meV per GPa.", "The gap stays direct, so the least direct gap has nearly the same slope."]}, "run_times": {"this_property": ["r²SCAN relaxation in a fixed cell, 6 runs (60 atoms, 60 k-points): from 21 s (2 steps) to 39 s (6 steps) on 16 vCPUs (AMD EPYC), summing to 3.1 min.", "r²SCAN single point with band energies, 3 runs (60 atoms, 16 k-points, bands at 68 k-points): 20 to 63 s each on 16 vCPUs, summing to 2.0 min.", "Together these used 81 vCPU-minutes."]}}